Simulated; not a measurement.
{"formula": "PrNiGe", "space_group": "Pnma", "property": "optical response and colour of a metal", "method": {"name": "r²SCAN", "program": "our DFT code", "known_error": "In our tests on 21 metals, its reflectance near 633 nm missed the measured one by 4 percentage points in the median, but by 19 to 28 in copper, TiN and AuAl₂, and in an earlier test by 38 in VN."}, "notes": ["The spectrum is that of independent particles, without local fields or spin–orbit coupling. The free electrons' damping isn't calculated, but taken as 0.1 eV. The transitions between bands are smeared by 0.1 eV, and their lifetimes, which would smooth peaks and dips, are left out.", "A reflectance is a flat surface's at normal incidence, and the colour is that of its mirror reflection in daylight. They and ε are means over polarisations. The film is free-standing and has that mean ε, and the sunlight is AM1.5G. The sphere is far smaller than the wavelength, and a value for a range is a mean over photon energy.", "The 4f electrons of Pr are held in the core, so every transition from or to them is missing.", "The lowest plasmon is taken as the first energy at which ε₁ rises through zero with an ε₂ under 2, or under 5 if that zero is sharp. The strongest peak of energy loss can lie far higher. Over 8 eV ε₁ often grazes zero, so the plasmon can be many eV wide, and another zero could have counted. Its energy hasn't been tested against measurement.", "The remaining notes are on the crystal's structure and ground state.", "A real form can lie above another if it is made at high pressure or temperature. DFT can also misrank two forms, as r²SCAN puts rutile above anatase, and hcp Co above bcc.", "Pr is calculated as trivalent, with its 4f electrons held in the core, so their moment and levels are left out. Its PAW file is pslibrary's, regenerated with an added f projector that was set by agreement with VASP."], "structure": {"cell": {"a": 7.345, "b": 4.362, "c": 7.262}, "sites": [["Pr", "4c", 0.0151, 0.25, 0.2013], ["Ni", "4c", 0.3154, 0.25, 0.919], ["Ge", "4c", 0.1908, 0.25, 0.5907]], "relaxed_in": "r²SCAN", "starting_structure": "a calculated one from the Materials Project"}, "values": {"unscreened_plasma_energy_of_free_electrons_eV": 2.86, "least_unscreened_plasma_energy_over_polarisations_eV": 2.59, "polarisation_of_plasmon_and_onset": "along b", "lowest_plasmon_eV": 14.84, "interband_onset_eV": null, "reflectance_percent": {"450 nm": 44, "550 nm": 42, "633 nm": 45, "650 nm": 45}, "permittivity_at_633_nm": {"ε1": 4.9, "ε2": 15}, "interband_ε2": {"0.5 eV": 36, "0.75 eV": 23, "1 eV": 20, "1.25 eV": 22, "1.5 eV": 17, "2 eV": 15, "3 eV": 15, "5 eV": 9.7}, "colour_CIELAB": {"L*": 72, "a*": 3, "b*": -1, "C*": 3}, "sunlight_absorbed_by_an_opaque_piece_percent": 51, "daylight_through_a_10_nm_film_percent": 31, "width_of_hyperbolic_range_eV": 0.0, "absorption_of_a_small_sphere_in_water_um2_per_um3": {"400 to 700 nm": 13, "700 to 1350 nm": 6.7}, "mean_interband_ε2_from_800_to_2500_nm": 22}, "ground_state": {"method": "r²SCAN", "program": "our DFT code", "energy_above_hull_meV_per_atom": 55, "magnetic_order_without_4f_moments": "none"}, "notes_on_the_results": {"notes": ["The free electrons' plasma energy is 2.86 eV (2.7 along a, 3.2 along b and 2.6 along c). The plasmon is given for light polarised along b, where the crystal conducts best. That polarisation's ε₁ first rises through zero at 0.95 eV, but with an ε₂ of 21 that is too damped to count as a plasmon. The lowest zero that is sharp, or has little loss, is the plasmon at 14.84 eV.", "For light polarised along b, the ε₂ of the transitions between bands is already over 1 at 0.3 eV, the lowest energy that is looked at, so no onset is given. A clear window, in which it stays under 1 just above the plasmon, is looked for only where the plasmon lies under 5 eV.", "At 633 nm, depending on the polarisation, it reflects 47% along a, 40% along b and 48% along c, a contrast of 9 points by the unrounded values.", "The absorption of a small sphere of it in water has no strong, clear peak between 0.5 and 5 eV, but rises to 50 μm² per μm³ by 5 eV. The sphere's plasmon needs ε₁ near −3.5 and a small ε₂.", "From 3.99 eV to 5.10 eV, ε₁ is negative for one polarisation and positive for another, and that is the widest of several such stretches. But to count as hyperbolic it has to be larger in size than ε₂ in both, and no such range is 0.05 eV wide. Within that stretch it comes nearest at 4.40 eV, where ε is −1.6 + 10i along a, 1.7 + 12i along b and −0.33 + 11i along c.", "The remaining notes are on the crystal's structure and ground state.", "The crystal lies 55 meV per atom above another structure of this formula, one built by analogy with a form of PrNiSi, in space group I4_1md."]}, "run_times": {"this_property": ["Our DFT code, r²SCAN single point with independent-particle optics (12 atoms, 250 k-points, 108 empty bands): 31 min on 4 vCPUs (AMD EPYC)."]}}